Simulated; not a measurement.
{"formula": "Mn2VO6", "space_group": "P4_2/mnm", "property": "band gap and magnetic moments under pressure", "method": {"name": "r²SCAN+U (U = 1.7 eV on Mn and 1 eV on V), from cells of slightly less and more volume with the shape and atoms relaxed, at 0 K", "program": "dft", "known_error": "In our tests of r²SCAN on nine mostly stiff crystals without moments, the gap's dE/d ln V was on average 1.0 eV from the measured one and its dE/dP 7 meV per GPa, though a soft crystal's error per GPa can be many times that, and those tests say nothing of a magnet's slopes."}, "notes": ["The remaining notes are on the crystal's structure and ground state.", "In our tests on oxides, the gap in r²SCAN with a U missed measured ones by 0.5 eV on average, and was about as often too wide as too narrow.", "r²SCAN+U can choose the wrong magnetic order, or give one to a crystal that really has none."], "caution": "The crystal's structure or ground state is in some doubt; see the notes after the results.", "structure": {"cell": {"a": 4.432, "c": 8.703}, "sites": [["Mn", "4e", 0, 0, 0.3331], ["V", "2a", 0, 0, 0], ["O", "4f", 0.305, 0.305, 0], ["O", "8j", 0.3051, 0.3051, 0.3328]], "relaxed_in": "r²SCAN+U (U = 1.7 eV on Mn and 1 eV on V)", "starting_structure": "a calculated one from the Alexandria database"}, "values": {"gap_slope_with_pressure_meV_per_GPa": 15.9, "gap_slope_with_log_volume_eV": -3.73, "least_direct_gap_slope_with_log_volume_eV": -4.71, "log_moment_slope_with_log_volume": 0.67, "hydrostatic_bulk_modulus_GPa": 235}, "ground_state": {"method": "r²SCAN+U", "program": "dft", "energy_above_hull_meV_per_atom": 16, "band_gap_eV": 0.25, "magnetic_order": "ferromagnetic"}, "notes_on_the_results": {"notes": ["With 1% less and more volume (steps of 0.01 in ln V), and the shape and atoms relaxed, in the same magnetic order, the pressure changes by +2.42 and −2.28 GPa, which is a bulk modulus of 235 GPa. Each 1% of volume changes a by 0.40% and c by 0.20%.", "The r²SCAN+U gap changes by +38 meV when squeezed and by −36 meV when stretched, so dE/d ln V is −3.73 eV and dE/dP is 15.9 meV per GPa.", "The least direct gap changes by +46 meV when squeezed and by −48 meV when stretched, so its dE/d ln V is −4.71 eV and its dE/dP is 20.0 meV per GPa.", "The integral of the spin density's size, which is 0.87 μB per atom, changes by −0.64% when squeezed and by +0.69% when stretched, so d ln m/d ln V is 0.67. The net moment doesn't change.", "The remaining notes are on the crystal's structure and ground state.", "The gap depends on the magnetic order: on the k-points of the final runs in r²SCAN+U, an order with opposed spins at +15.6 meV per Mn or V atom has a gap about 0.4 eV wider than the given order's."]}, "run_times": {"this_property": ["r²SCAN+U relaxation in a fixed cell, 5 runs (18 atoms, 216 k-points, spin-polarised): from 12 s (1 step) to 30 s (4 steps) on 16 vCPUs (AMD EPYC), summing to 1.8 min.", "r²SCAN+U single point with band energies, 3 runs (18 atoms, 216 k-points, bands at 95 k-points, spin-polarised): 17 to 20 s each on 16 vCPUs (AMD EPYC), summing to 54 s.", "Together these used 44 vCPU-minutes."]}}